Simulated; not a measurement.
{"formula": "Ti5Si", "space_group": "R32", "property": "dilute substitutional solute", "of": {"solute": "P"}, "method": {"name": "r²SCAN supercell, relaxed in a fixed cell and corrected for its strain", "program": "dft", "known_error": "In pure non-magnetic metals, plain r²SCAN missed 22 measured heats of solution by 0.13 eV on average and up to 0.5, 32 changes of volume by 0.6 Å³ and up to 3.8, with transition metals' the worst, and 18 bindings with a vacancy by 0.07 eV and up to 0.2, and all three heats at saturation were 0.3 to 0.7 eV too high; no compound was checked."}, "notes": ["One atom of P took the place of one of Si or Ti in a supercell of 48 atoms that repeats every 10.1 Å, and the atoms were relaxed in the fixed cell. Each of three unlike sites was calculated.", "An element's sites are numbered in the order in which the structure lists them."], "values": {"replaces": "Si", "heat_of_solution_from_its_element_eV": -2.67, "chemical_potential_of_the_replaced_atom_for_that_heat_from_its_element_eV": -2.14, "heat_of_solution_at_saturation_eV": 1.04, "change_of_volume_Å3_per_solute_atom": -2.8}, "structure": {"cell": {"a": 5.033, "c": 13.266}, "sites": [["Ti", "6c", 0, 0, 0.1511], ["Ti", "9d", 0.6038, 0, 0], ["Si", "3b", 0, 0, 0.5]], "relaxed_in": "r²SCAN", "starting_structure": "a calculated one from the Materials Project"}, "ground_state": {"method": "r²SCAN", "program": "dft", "energy_above_hull_meV_per_atom": 53, "magnetic_order": "none"}, "notes_on_the_results": {"notes": ["Its heat of solution on Si is −2.67 eV, counted from black P (space group Cmce; measured enthalpies usually start from red P or else from white P, which lies higher), so dissolving it gives off heat. By these energies the host lies above a mixture of other phases, and so can't grow in equilibrium. The conditions that those would set stand in for its growth, with a chemical potential, counted from the element at 0 K, of −2.14 eV for Si. The heat would be −1.31 eV on Ti1 and −1.02 eV on Ti2. At saturation the heat on Si is 1.04 eV, with chemical potentials, counted from the elements at 0 K, of −3.71 eV for P and −2.14 eV for Si, in equilibrium with elemental Ti, solid Ti₂Si (structure by analogy) and solid Ti₃P from the Materials Project. That heat depends on how stable solid Ti₂Si really is, for which only a predicted structure was used. The higher the heat at saturation, the less dissolves. The host lies 53 meV per atom above its competing phases of other formulas, and is taken as level with them for the chemical potentials, which is a convention: setting them by the host and some of those phases could move a heat by many times that much.", "With the P on Si, relaxing moves the nearest atoms: 12 Ti by 0.01 Å inwards. The P stays on the site, and as nearest neighbours has 12 Ti at 2.68 to 2.91 Å. By the cell's stress and the host's bulk modulus, each atom of P would shrink the crystal by 2.8 Å³, or 18% of a mean atom's volume. This state has no moments, and no run started with one on the solute.", "On Ti1 the P would change the volume by −4.7 Å³, and has 9 Ti at 2.60 to 2.84 Å and 3 Si at 3.17 Å. On Ti2 it would change the volume by −5.6 Å³, and has 8 Ti at 2.52 to 2.76 Å and 2 Si at 2.84 Å.", "No site between the atoms was calculated. Each cell was relaxed again after the P had been pushed 0.3 Å off its place, so that no symmetry could hold it. That gained no more than 0.02 eV. A lower form may still have been missed. Zero-point motion and the entropy of vibrations are left out."]}, "run_times": {"this_property": ["Choice of a supercell: 3 s on 16 vCPUs (AMD EPYC).", "r²SCAN single point, 3 runs (6 atoms, 12×12×12 k-mesh): 28 to 46 s each on 4 vCPUs (Intel Xeon), summing to 1.7 min.", "r²SCAN single point, 6 runs (48 atoms): from 44 s to 4.2 min (both of those: 6×6×6 k-mesh) on 16 vCPUs, summing to 10 min.", "r²SCAN relaxation in a fixed cell, 9 runs (48 atoms, 25 k-points): from 14 s (5 steps) to 2.8 min (6 steps) on 16 vCPUs, summing to 8.9 min.", "Together these used 5.2 vCPU-hours.", "Its runs, timed or not, include those on the perfect crystal, but not any shared ones behind its elements' energies and its competing phases."]}}